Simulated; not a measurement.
{"formula": "PbPtTeO6", "space_group": "P-31c", "property": "spin–orbit splittings at the band edges", "method": {"name": "r²SCAN with spin–orbit coupling", "program": "dft", "known_error": "In our tests on 11 semiconductors with no atom heavier than tellurium, r²SCAN's split-off energies were typically 5% under the measured ones (in Carrier and Wei, arXiv:cond-mat/0403409), while its gaps are usually too narrow, and its spin splittings have had only one test against measurement (Sakano et al., arXiv:1205.3005)."}, "notes": ["The bands, and so the gap, were made self-consistent with spin–orbit coupling, with no atom moved.", "The crystal has an inversion, which with time reversal keeps every level twofold, so no band's spins are split.", "Coordinates of k are in the reciprocal axes of the conventional cell.", "The remaining notes are on the crystal's structure and ground state.", "In our tests on compounds of Rh, Ir, Pd, Pt or Au with oxygen or a halogen, the gap in r²SCAN was typically 30 to 50% narrower than HSE06's, which may itself be too wide.", "With spin–orbit coupling a gap in r²SCAN is usually too narrow, so it needn't be nearer the real one than the gap without."], "structure": {"cell": {"a": 5.249, "c": 10.859}, "sites": [["Pb", "2b", 0, 0, 0], ["Pt", "2c", "1/3", "2/3", 0.25], ["Te", "2d", "2/3", "1/3", 0.25], ["O", "12i", 0.0091, 0.3742, 0.6505]], "relaxed_in": "r²SCAN", "starting_structure": "a calculated one from the Alexandria database"}, "values": {"r²SCAN_gap_without_the_coupling_eV": 2.1, "r²SCAN_gap_with_the_coupling_eV": 1.99, "valence_top_at": "M", "conduction_bottom_at": "near k = (0.39, 0.22, 0.31)", "valence_spin_splitting_meV": 0, "valence_spin_splitting_coefficient_α_eV_Å": 0, "conduction_spin_splitting_meV": 0, "conduction_spin_splitting_coefficient_α_eV_Å": 0}, "ground_state": {"method": "r²SCAN", "program": "dft", "energy_above_hull_meV_per_atom": 0, "magnetic_order": "none"}, "notes_on_the_results": {"notes": ["Without the coupling, neither edge is a threefold level that lies clear of the other bands, so no split-off energy is given."]}, "run_times": {"this_property": ["r²SCAN+SOC single point with band energies (18 atoms, 48 k-points, with a search for the band edges over many further k-points): 29 s on 16 vCPUs (Intel Xeon)."]}}